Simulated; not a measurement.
{"series": "Capture at the (+1/0) level of C_i in 4H-SiC, alone and with a neighbouring defect", "what_changes": "the neighbour", "about": "These values are gathered from the members' own records, and the series may have further members that aren't given here. A pair of members is compared in the methods that have both. The methods disagree on it if two put it in opposite orders, each by more than any stated margin, and it's otherwise too close to tell if one is within that margin. Signs are counted likewise. A percentage is null where the mean size is within the margin. Agreement between methods doesn't show that they're right.", "quantities": [{"quantity": "the level above the valence band, in eV", "methods_and_checks": ["DFT, in supercells of 120 to 224 sites, with the screened hybrid HSE06, r²SCAN with 1/ε∞ of exact exchange (DD-r²SCAN), the middle-range hybrid HISS and plain r²SCAN. Each has its own band edges and its own curves, along the line between the two charges' minima. A small v is a vacancy. HSE06's levels passed their lab check, missing 55 measured ones, mostly in Si, Ge and GaN, by 0.13 eV on average (10% of the gap), while HISS's and r²SCAN's failed it. HSE06's differences within a host missed by 0.14 eV, nearly their own mean size, its only three in oxides were about 0.4 eV too shallow, and no gate oxide or silicon nitride was checked."], "members": [{"member": "C_i", "note": "Its own record has further notes.", "HSE06": 1.56, "HISS": 1.74, "r²SCAN": 1.16}, {"member": "C_i–H_i", "HSE06": 1.36, "DD-r²SCAN": 1.41, "HISS": 1.54}, {"member": "B_Si–C_i", "note": "It lies on the quasi-cubic site of Si.", "HSE06": 1.81, "DD-r²SCAN": 1.87, "HISS": 2.03, "r²SCAN": 1.41}, {"member": "C_Si–C_i", "note": "It lies on the quasi-cubic site of Si. Its own record has further notes.", "HSE06": 1.65, "DD-r²SCAN": 1.7, "HISS": 1.85}, {"member": "C_i–C_i", "HSE06": 0.73, "DD-r²SCAN": 0.91}, {"member": "C_i–O_i", "note": "Its own record has further notes.", "HSE06": 2.0, "DD-r²SCAN": 2.19, "HISS": 2.38, "r²SCAN": 1.64}, {"member": "C_i–F_i", "HSE06": 1.75, "DD-r²SCAN": 1.8, "HISS": 1.95, "r²SCAN": 1.34}, {"member": "Si_C–C_i", "note": "It lies on the quasi-cubic site of C. +1 is never the stable charge if another defect of the same atoms counts at +2.", "HSE06": 1.83, "DD-r²SCAN": 2.03, "HISS": 2.15}, {"member": "P_C–C_i", "note": "It lies on the quasi-cubic site of C. Its own record has further notes. At the charge +1 the two parts aren't bonded to each other, but lie on opposite sides of one Si. At the charge 0 the two parts aren't bonded to each other, but lie on opposite sides of one Si.", "HSE06": 1.82, "HISS": 2.02}, {"member": "S_C–C_i", "note": "It lies on the quasi-cubic site of C. Its own record has further notes. At the charge +1 the two parts aren't bonded to each other, but lie on opposite sides of one Si. At the charge 0 the two parts aren't bonded to each other, but lie on opposite sides of one Si.", "HSE06": 1.94, "HISS": 2.31, "r²SCAN": 1.55}, {"member": "Sc_Si–C_i", "note": "It lies on the quasi-cubic site of Si. Its own record has further notes.", "HSE06": 1.59, "DD-r²SCAN": 1.67, "HISS": 1.81, "r²SCAN": 1.22}, {"member": "Ti_Si–C_i", "note": "It lies on the quasi-cubic site of Si. +1 is never the stable charge.", "DD-r²SCAN": 1.17, "HISS": 1.22}, {"member": "Ge_Si–C_i", "note": "It lies on the quasi-cubic site of Si. Its own record has further notes."}]}, {"quantity": "the mean of the two charges' relaxation energies, in eV", "methods_and_checks": ["DFT, in supercells of 120 to 224 sites, with the screened hybrid HSE06, r²SCAN with 1/ε∞ of exact exchange (DD-r²SCAN), the middle-range hybrid HISS and plain r²SCAN. Each has its own band edges and its own curves, along the line between the two charges' minima. A small v is a vacancy. These missed their lab check: 20 in HSE06, mostly in GaN, were too large by 0.17 eV on average (53% of their mean), as an offset and not a factor, though changes within a host were good to 28%."], "members": [{"member": "C_i", "note": "Its own record has further notes.", "HSE06": 0.48}, {"member": "C_i–H_i"}, {"member": "B_Si–C_i", "note": "It lies on the quasi-cubic site of Si.", "r²SCAN": 0.35}, {"member": "C_Si–C_i", "note": "It lies on the quasi-cubic site of Si. Its own record has further notes. In HSE06 C_Si–C_i(+1) changes its electronic state on the way to the valence band, probably as its remaining electron hops to the carrier's atom.", "r²SCAN": 0.35}, {"member": "C_i–C_i", "HSE06": 0.48, "DD-r²SCAN": 0.48, "HISS": 0.55}, {"member": "C_i–O_i", "note": "Its own record has further notes.", "DD-r²SCAN": 0.79}, {"member": "C_i–F_i"}, {"member": "Si_C–C_i", "note": "It lies on the quasi-cubic site of C. +1 is never the stable charge if another defect of the same atoms counts at +2.", "HSE06": 0.35, "DD-r²SCAN": 0.36, "HISS": 0.4, "r²SCAN": 0.33}, {"member": "P_C–C_i", "note": "It lies on the quasi-cubic site of C. Its own record has further notes. At the charge +1 the two parts aren't bonded to each other, but lie on opposite sides of one Si. At the charge 0 the two parts aren't bonded to each other, but lie on opposite sides of one Si."}, {"member": "S_C–C_i", "note": "It lies on the quasi-cubic site of C. Its own record has further notes. At the charge +1 the two parts aren't bonded to each other, but lie on opposite sides of one Si. At the charge 0 the two parts aren't bonded to each other, but lie on opposite sides of one Si.", "HISS": 0.5}, {"member": "Sc_Si–C_i", "note": "It lies on the quasi-cubic site of Si. Its own record has further notes.", "DD-r²SCAN": 0.73}, {"member": "Ti_Si–C_i", "note": "It lies on the quasi-cubic site of Si. +1 is never the stable charge.", "HSE06": 0.66, "DD-r²SCAN": 0.67, "HISS": 0.71}, {"member": "Ge_Si–C_i", "note": "It lies on the quasi-cubic site of Si. Its own record has further notes."}]}, {"quantity": "the classical barrier to capturing an electron, in eV, where the level is in the gap and the curves give one under 2.5", "methods_and_checks": ["DFT, in supercells of 120 to 224 sites, with the screened hybrid HSE06, r²SCAN with 1/ε∞ of exact exchange (DD-r²SCAN), the middle-range hybrid HISS and plain r²SCAN. Each has its own band edges and its own curves, along the line between the two charges' minima. A small v is a vacancy. These missed their lab check: half of 16 in HSE06 were 0.12 to 2.3 eV where the measured activation energy is under 0.09, so a high one doesn't show that the real capture is slow."], "members": [{"member": "C_i", "note": "Its own record has further notes. DD-r²SCAN's, HISS's and r²SCAN's rest on an extended curve."}, {"member": "C_i–H_i", "note": "HSE06's and r²SCAN's rest on an extended curve."}, {"member": "B_Si–C_i", "note": "It lies on the quasi-cubic site of Si."}, {"member": "C_Si–C_i", "note": "It lies on the quasi-cubic site of Si. Its own record has further notes."}, {"member": "C_i–C_i"}, {"member": "C_i–O_i", "note": "Its own record has further notes. HSE06's is not found, as the level stops moving."}, {"member": "C_i–F_i", "note": "DD-r²SCAN's and r²SCAN's rest on an extended curve."}, {"member": "Si_C–C_i", "note": "It lies on the quasi-cubic site of C. +1 is never the stable charge if another defect of the same atoms counts at +2."}, {"member": "P_C–C_i", "note": "It lies on the quasi-cubic site of C. Its own record has further notes. At the charge +1 the two parts aren't bonded to each other, but lie on opposite sides of one Si. At the charge 0 the two parts aren't bonded to each other, but lie on opposite sides of one Si. r²SCAN's rests on an extended curve."}, {"member": "S_C–C_i", "note": "It lies on the quasi-cubic site of C. Its own record has further notes. At the charge +1 the two parts aren't bonded to each other, but lie on opposite sides of one Si. At the charge 0 the two parts aren't bonded to each other, but lie on opposite sides of one Si."}, {"member": "Sc_Si–C_i", "note": "It lies on the quasi-cubic site of Si. Its own record has further notes. HSE06's, DD-r²SCAN's, HISS's and r²SCAN's rest on an extended curve."}, {"member": "Ti_Si–C_i", "note": "It lies on the quasi-cubic site of Si. +1 is never the stable charge. HSE06's and DD-r²SCAN's rest on an extended curve."}, {"member": "Ge_Si–C_i", "note": "It lies on the quasi-cubic site of Si. Its own record has further notes. DD-r²SCAN's and HISS's rest on an extended curve."}]}, {"quantity": "the classical barrier to capturing a hole, in eV, where the level is in the gap and the curves give one under 2.5", "methods_and_checks": ["DFT, in supercells of 120 to 224 sites, with the screened hybrid HSE06, r²SCAN with 1/ε∞ of exact exchange (DD-r²SCAN), the middle-range hybrid HISS and plain r²SCAN. Each has its own band edges and its own curves, along the line between the two charges' minima. A small v is a vacancy. These missed their lab check: half of 16 in HSE06 were 0.12 to 2.3 eV where the measured activation energy is under 0.09, so a high one doesn't show that the real capture is slow."], "members": [{"member": "C_i", "note": "Its own record has further notes. HSE06's and DD-r²SCAN's rest on an extended curve."}, {"member": "C_i–H_i"}, {"member": "B_Si–C_i", "note": "It lies on the quasi-cubic site of Si."}, {"member": "C_Si–C_i", "note": "It lies on the quasi-cubic site of Si. Its own record has further notes. HSE06's, DD-r²SCAN's, HISS's and r²SCAN's rest on an extended curve. In HSE06 C_Si–C_i(+1) changes its electronic state on the way to the valence band, probably as its remaining electron hops to the carrier's atom."}, {"member": "C_i–C_i", "note": "HSE06's, HISS's and r²SCAN's rest on an extended curve.", "HSE06": 0.05, "HISS": 0.07, "r²SCAN": 0.01}, {"member": "C_i–O_i", "note": "Its own record has further notes. HSE06's, HISS's and r²SCAN's rest on an extended curve."}, {"member": "C_i–F_i"}, {"member": "Si_C–C_i", "note": "It lies on the quasi-cubic site of C. +1 is never the stable charge if another defect of the same atoms counts at +2."}, {"member": "P_C–C_i", "note": "It lies on the quasi-cubic site of C. Its own record has further notes. At the charge +1 the two parts aren't bonded to each other, but lie on opposite sides of one Si. At the charge 0 the two parts aren't bonded to each other, but lie on opposite sides of one Si."}, {"member": "S_C–C_i", "note": "It lies on the quasi-cubic site of C. Its own record has further notes. At the charge +1 the two parts aren't bonded to each other, but lie on opposite sides of one Si. At the charge 0 the two parts aren't bonded to each other, but lie on opposite sides of one Si. HSE06's, DD-r²SCAN's, HISS's and r²SCAN's rest on an extended curve."}, {"member": "Sc_Si–C_i", "note": "It lies on the quasi-cubic site of Si. Its own record has further notes. HSE06's and DD-r²SCAN's rest on an extended curve."}, {"member": "Ti_Si–C_i", "note": "It lies on the quasi-cubic site of Si. +1 is never the stable charge. HSE06's, DD-r²SCAN's and r²SCAN's rest on an extended curve.", "HSE06": 0.08, "r²SCAN": 0.01}, {"member": "Ge_Si–C_i", "note": "It lies on the quasi-cubic site of Si. Its own record has further notes."}]}]}